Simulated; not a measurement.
{"formula": "TlCaSbI6", "space_group": "P312", "property": "orbital make-up of the electronic states", "method": {"name": "r²SCAN+rVV10, with Löwdin's projections of the states", "program": "our DFT code", "known_error": "In our tests on 61 crystals, our DFT code and VASP agreed within 0.05 eV on a centre and 1 point on a share nine times in ten, but another choice of orbitals often changes a share by 10 to 60% of itself, and typically moves a centre by 0.1 eV, or by 0.3 for an early metal's d and 0.7 for a metal's p."}, "notes": ["Our DFT code projects the states on free atoms' orbitals, made orthogonal by Löwdin's method, and our own script averages over energy, so counts and shares are approximate.", "A shell's centre is the mean energy of the middle 80% of its filled states, over all its element's atoms, and its marks are the means around their 10% and 90% points. Its count includes its share of the bonds, so a formally empty shell has one too.", "Energies are from the valence-band top, and states are counted down to −17 eV. A shell may have gaps between its marks, so its centre is a mean and needn't be a level. Weight in a distant band can pull a mark far out, and the centre too.", "The shares of the highest filled and the lowest empty state are means over any states that are degenerate with them. Those within 0.3 eV can differ, since a flatter band nearby can outweigh that state.", "The rest of the states lies in shells that aren't named, such as most elements' outer s, or in no orbital, as between the atoms. Most metals' empty p shells aren't projected on, so their neighbours' counts and shares take in part of that weight.", "The empty d shell of Ca is projected on for the shares, and not for the counts.", "The d shell of Ca is wide enough to take in part of the neighbours' states, so its weight in the filled states can be too high.", "These states are calculated without spin–orbit coupling, which would split I 5p, Sb 5p and Tl 6p.", "The remaining notes are on the crystal's structure and ground state.", "Without spin–orbit coupling, the gap in r²SCAN+rVV10 of a halide of Tl or Pb is typically about 10% too narrow.", "With spin–orbit coupling a gap in r²SCAN+rVV10 is usually too narrow, so it needn't be nearer the real one than the gap without."], "structure": {"cell": {"a": 7.833, "c": 7.374}, "sites": [["Tl", "1a", 0, 0, 0], ["Ca", "1d", "1/3", "2/3", 0.5], ["Sb", "1f", "2/3", "1/3", 0.5], ["I", "6l", 0.3669, 0.0083, 0.7414]], "relaxed_in": "r²SCAN+rVV10", "starting_structure": "a calculated one from the Alexandria database"}, "values": {"filled_shells": {"Tl 6s": {"electrons_per_atom": 2.0, "centre_eV": -4.13, "lower_mark_eV": -5.1, "upper_mark_eV": -0.6}, "Tl 6p": {"electrons_per_atom": 1.0, "centre_eV": null, "lower_mark_eV": null, "upper_mark_eV": -1.4}, "Sb 5s": {"electrons_per_atom": 2.0, "centre_eV": -8.26, "lower_mark_eV": -12.3, "upper_mark_eV": -0.8}, "Sb 5p": {"electrons_per_atom": 2.4, "centre_eV": null, "lower_mark_eV": null, "upper_mark_eV": -2.8}, "I 5p": {"electrons_per_atom": 5.4, "centre_eV": -1.71, "lower_mark_eV": -3.4, "upper_mark_eV": -0.7}}, "shares_within_0.3_eV_of_the_valence_band_top_percent": {"I 5p": 73, "Tl 6s": 11, "Sb 5s": 11, "Ca 3d": 2, "Sb 5p": 1, "Tl 6p": 1, "the rest": 1}, "shares_within_0.3_eV_of_the_conduction_band_bottom_percent": {"Sb 5p": 50, "I 5p": 25, "Tl 6p": 14, "Ca 3d": 1, "the rest": 10}, "shares_of_the_highest_filled_state_percent": {"I 5p": 70, "Tl 6s": 15, "Sb 5s": 11, "Ca 3d": 2, "the rest": 2}, "shares_of_the_lowest_empty_state_percent": {"Sb 5p": 50, "I 5p": 23, "Tl 6p": 17, "the rest": 10}}, "ground_state": {"method": "r²SCAN+rVV10", "program": "our DFT code", "energy_above_hull_meV_per_atom": 38, "magnetic_order": "none"}, "notes_on_the_results": {"notes": ["Part of Tl 6p lies far down, among the s bands, which pull its lower mark down to −12.1 eV, and can pull its centre too, which comes out at −4.02 eV, so neither is given as a value.", "Part of Sb 5p lies far down, among the s bands, which pull its lower mark down to −10.1 eV, and can pull its centre too, which comes out at −3.95 eV, so neither is given as a value."]}, "run_times": {"this_property": ["Our DFT code, r²SCAN+rVV10 single point with density of states, 2 runs (9 atoms, 4×4×4 k-mesh, 8×8×8 k-mesh for the density of states): 20 to 63 s each on 16 vCPUs.", "Of these, the runs added for the analysis of the shells (methods run: r²SCAN+rVV10) used 17 vCPU-minutes.", "Of these, the runs added for the analysis of the band edges (methods run: r²SCAN+rVV10) used 5.3 vCPU-minutes.", "A calculation may also rest on runs that weren't added for it."]}}